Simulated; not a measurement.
{"formula": "PbZrO3", "space_group": "Pbam", "property": "a dopant's or impurity's charge states, levels and formation energy", "of": {"defect": "interstitial Ag"}, "series": ["Guests between the atoms in PbZrO3 (Pbam)", "Ag between the atoms in different crystals"], "results": {"r²SCAN": {"method": {"name": "r²SCAN supercell at one k-point, searched from several starting structures in PBEsol, corrected for its size, and set against HSE06's band edges, with the energies of the states that are stable or nearly so from a larger supercell of 160 atoms", "program": "VASP 6.6.1 for the supercells and the alignment of the band edges, and our DFT code for the host's permittivities, gap in HSE06 and competing phases, with our own scripts for the search, the relaxations and the size correction", "known_error": "As it's run here, against 10 measured levels of interstitials (all in Si or Ge), this method was 0.08 eV off on average, or 7% of the gap (18% at worst), where guessing mid-gap is 27% off. Any that it didn't find in the gap (2) count as at its edge. That passed our mark. As it's run here, against 33 measured levels of 4d and 5d metals on a site (21 in Si or Ge), this method was 0.18 eV off on average, or 14% of the gap (35% at worst), and mostly too high, where guessing mid-gap is 26% off. Any that it didn't find in the gap (5) count as at its edge. That passed our mark. The tests of the method as it's run here weren't blind: the calculation, and our rules for which values count, were refined after results on those cases had been seen, though nothing was fitted to them. Formation energies were checked only for 8 interstitial 3d metals in Si, and were 0.43 eV (16%) from measured ones on average, and mostly too low.", "formation_energies": "They are VASP's, all lowered by 0.05 eV, which is our DFT code's difference from it on single points at a charge of +1, each with its own elements. That is because VASP's PAW files here are lighter."}, "values": {"host_band_gap_in_HSE06_eV": 3.85, "stable_charges": [3, 1, -1], "further_charges_may_be_stable": true, "transition_levels": [{"charges": "+3/+1", "above_valence_band_eV": 0.78, "below_conduction_band_eV": 3.07}, {"charges": "+1/-1", "above_valence_band_eV": 3.31, "below_conduction_band_eV": 0.55}], "formation_energy_with_fermi_level_at_valence_band_top_eV": {"+3": -1.18, "+2": -0.38, "+1": 0.39, "0": 3.99, "-1": 7.0}, "formation_energy_with_fermi_level_in_mid_gap_eV": 2.31, "growth_for_these_energies": {"favours_the_defect": "most", "chemical_potentials_from_elements_at_0_K_eV": {"Ag": 0.0}, "in_equilibrium_with": ["elemental Ag"]}, "capture_of_a_carrier": {"charge_before": -1, "captures": "hole", "zero_phonon_line_eV": 3.01, "relaxation_energy_eV": 0.76, "mean_phonon_energy_meV": 47, "huang_rhys_factor": 16.3, "classical_barrier_to_nonradiative_capture_eV": 1.65, "emission_peak_if_radiative_eV": 2.25, "emission_width_at_300_K_eV": 0.53}}, "bader_charges": {"method": "Bader's partition of r²SCAN's density in our DFT code, on VASP's structures and spins, in units of e. They are usually much smaller than formal charges.", "by_the_cell's_charge": {"+3": {"guest": 1.0, "nearest_neighbours": [{"element": "O", "count": 4, "mean_charge": -1.17, "in_the_perfect_crystal": -1.35}]}, "+1": {"guest": 0.42, "nearest_neighbours": [{"element": "O", "count": 4, "mean_charge": -1.31, "in_the_perfect_crystal": -1.35}]}, "−1": {"guest": -0.25, "nearest_neighbours": [{"element": "Pb", "count": 2, "mean_charge": 1.2, "in_the_perfect_crystal": 1.38}, {"element": "Zr", "count": 2, "mean_charge": 2.57, "in_the_perfect_crystal": 2.67}, {"element": "O", "count": 4, "mean_charge": -1.32, "in_the_perfect_crystal": -1.35}]}, "−3": {"guest": 0.27, "nearest_neighbours": [{"element": "Pb", "count": 1, "mean_charge": -0.28, "in_the_perfect_crystal": 1.38}, {"element": "O", "count": 4, "mean_charge": -1.34, "in_the_perfect_crystal": -1.35}]}, "−5": {"guest": -0.27, "nearest_neighbours": [{"element": "Pb", "count": 2, "mean_charge": 0.32, "in_the_perfect_crystal": 1.37}, {"element": "Zr", "count": 2, "mean_charge": 2.52, "in_the_perfect_crystal": 2.67}, {"element": "O", "count": 3, "mean_charge": -1.34, "in_the_perfect_crystal": -1.35}]}}}, "second_code": {"method": "Our DFT code repeated the stable states in r²SCAN as single points on VASP's structures and spins, with its own PAW files and its own energies of the elements. It then searched each for a lower electronic state, with the spin free and the atoms held. The structures, the band edges, any change in a larger supercell and any hydrogen-like estimate are taken from the first calculation, so those aren't checked.", "levels_above_valence_band": {"(+3/+1)": {"VASP_eV": 0.78, "dft_eV": 0.8, "difference_as_percent_of_the_gap": 0.5}, "(+1/−1)": {"VASP_eV": 3.31, "dft_eV": 3.32, "difference_as_percent_of_the_gap": 0.4}}, "formation_energy_from_the_elements_in_mid_gap": {"VASP_eV": 2.36, "dft_eV": 2.31, "difference_as_percent": -2.1}, "search_by_charge": {"+3": "It found no state more than 0.05 eV lower.", "+1": "It found no state more than 0.05 eV lower.", "−1": "It found no state more than 0.05 eV lower.", "−3": "It found no state more than 0.05 eV lower.", "−5": "It found no state more than 0.05 eV lower."}}, "g0w0": {"method": "Our DFT code ran G₀W₀ from r²SCAN, without spin–orbit coupling, on the host's own cell, with a k-mesh of 3×2×2, and on the defect's closed shells, with the supercell's 80 sites and one k-point. A closed shell's quasiparticle gives the level with the atoms held, and our own code corrects that for the cell's size, taking its charge as a point. VASP's energy of the relaxation that follows is added where an electron leaves, and subtracted where one arrives. A level that takes several electrons at once is the mean of its steps. These levels weren't converged in the cell's size or checked against measurements, and a d or f level can depend strongly on the functional from which G₀W₀ starts.", "host's_gap_eV": 4.21, "levels": {"(+3/+1)": {"r²SCAN's_level_as_percent_of_HSE06's_gap": 20, "G₀W₀'s_level_above_its_valence_band_eV": 0.69, "as_percent_of_its_gap": 16, "steps": [{"from_charge": 3, "to_charge": 2, "G₀W₀'s_level_with_the_atoms_held_eV": 1.77, "r²SCAN's_relaxation_energy_eV": 1.12, "change_in_a_larger_supercell_eV": 0.1}, {"from_charge": 1, "to_charge": 2, "G₀W₀'s_level_with_the_atoms_held_eV": 0.18, "r²SCAN's_relaxation_energy_eV": 0.47, "change_in_a_larger_supercell_eV": -0.01}]}, "(+1/−1)": {"r²SCAN's_level_as_percent_of_HSE06's_gap": 86, "G₀W₀'s_level_above_its_valence_band_eV": 3.46, "as_percent_of_its_gap": 82, "steps": [{"from_charge": 1, "to_charge": 0, "G₀W₀'s_level_with_the_atoms_held_eV": 4.41, "r²SCAN's_relaxation_energy_eV": 0.66, "change_in_a_larger_supercell_eV": 0.05}, {"from_charge": -1, "to_charge": 0, "G₀W₀'s_level_with_the_atoms_held_eV": 2.37, "r²SCAN's_relaxation_energy_eV": 0.76, "change_in_a_larger_supercell_eV": -0.01}]}}}}, "HSE06": {"method": {"name": "HSE06 supercell at one k-point, with the atoms relaxed from where r²SCAN left them after a search in PBEsol, and corrected for its size, with r²SCAN's changes of energy in a larger supercell of 160 atoms", "program": "Our DFT code, after the semilocal runs in VASP 6.6.1, with our own scripts for the search, the relaxations and the size correction", "known_error": "As it's run here, against 9 measured levels of interstitials (all in Si or Ge), this method was 0.13 eV off on average, or 12% of the gap (28% at worst), where guessing mid-gap is 26% off. Any that it didn't find in the gap (2) count as at its edge. That missed our pass mark, since it lacked over a fifth of the levels. It gave no value for 1 more. As it's run here, against 33 measured levels of 4d and 5d metals on a site (21 in Si or Ge), this method was 0.12 eV off on average, or 10% of the gap (32% at worst), and mostly too high, where guessing mid-gap is 26% off. Any that it didn't find in the gap (6) count as at its edge. That passed our mark. The tests of the method as it's run here weren't blind: the calculation, and our rules for which values count, were refined after results on those cases had been seen, though nothing was fitted to them."}, "values": {"host_band_gap_eV": 3.93, "stable_charges": [3, 1, -1], "further_charges_may_be_stable": true, "transition_levels": [{"charges": "+3/+1", "above_valence_band_eV": 0.69, "below_conduction_band_eV": 3.23}, {"charges": "+1/-1", "above_valence_band_eV": 3.4, "below_conduction_band_eV": 0.53}]}}, "DD-RSH-CAM": {"method": {"name": "DD-RSH-CAM supercell at one k-point, with the atoms relaxed from where r²SCAN left them after a search in PBEsol, and corrected for its size, with r²SCAN's changes of energy in a larger supercell of 160 atoms", "program": "Our DFT code, after the semilocal runs in VASP 6.6.1, with our own scripts for the search, the relaxations and the size correction", "known_error": "As it's run here, against 9 measured levels of interstitials (all in Si or Ge), this method was 0.23 eV off on average, or 20% of the gap (54% at worst), and mostly too high, where guessing mid-gap is 26% off. Any that it didn't find in the gap (2) count as at its edge. That missed our pass mark, since it lacked over a fifth of the levels. It gave no value for 1 more. As it's run here, against 31 measured levels of 4d and 5d metals on a site (21 in Si or Ge), this method was 0.17 eV off on average, or 13% of the gap (32% at worst), and mostly too high, where guessing mid-gap is 25% off. Any that it didn't find in the gap (6) count as at its edge. That passed our mark. It gave no value for 2 more. The tests of the method as it's run here weren't blind: the calculation, and our rules for which values count, were refined after results on those cases had been seen, though nothing was fitted to them."}, "values": {"stable_charges": null, "transition_levels": null}}}, "agreement": "The functionals r²SCAN and HSE06 agree that this defect can turn positive (a donor level) or negative (an acceptor level), and that it is stable at a charge of +3, +1 and −1. A level counts here however deep it is, and needn't dope the crystal. Further charges may be stable in each. The defect has no settled list of charges in DD-RSH-CAM. Of the levels that can be compared, (+3/+1) differs most: r²SCAN and HSE06 put it 20% and 18% of the way up their gaps, and differ by 2% of the gap. Levels that aren't settled in DD-RSH-CAM are left out of this comparison, and may differ more. These results aren't independent: the hybrids start from r²SCAN's structures and spins, or from each other's, and try no other charge, and r²SCAN takes HSE06's band edges.", "formation_energy_from_the_elements_in_mid_gap": {"about": "The guest comes from its element at 0 K, and any atom that it replaces returns to its own, so no compound limits their chemical potentials. The Fermi level is in the middle of HSE06's gap, and each method has its own lowest charge there. The elements have r²SCAN's structures and magnetic orders in each method, but for weak moments and moves worth under 0.05 eV, and any change that r²SCAN found in a larger supercell is added in each. Unless it's noted otherwise, the r²SCAN and rev-vdW-DF2 values are VASP's, shifted by our DFT code's difference from it on single points in r²SCAN. The HSE06 value comes from the same code and supercells as its levels, with no dispersion forces. The rev-vdW-DF2 value comes from single points in VASP on r²SCAN's structures and spins, at each charge within 0.5 eV of the lowest in r²SCAN. HSE06's and rev-vdW-DF2's formation energies haven't been checked against measurements.", "r²SCAN": {"program": "VASP, shifted towards our DFT code", "charge": 1, "energy_eV": 2.31}, "HSE06": {"program": "our DFT code", "charge": 1, "energy_eV": 2.4, "by_charge_with_fermi_level_at_valence_band_top_eV": {"+3": -0.95, "+1": 0.44, "−1": 7.23}}, "rev-vdW-DF2": {"program": "VASP, shifted towards our DFT code", "charge": 1, "energy_eV": 2.36}, "agreement": {"on_the_sign": "they agree", "spread_eV": 0.09, "spread_as_percent_of_the_mean_size": 4}}, "explaining_quantities": {"about": "These are for the first supercell, and the charges that came out stable, except those whose energy is only an estimate. Each functional relaxes from the last one's structure, and stops once it's predicted to gain under 8 meV more (16 in r²SCAN, after its first step), so distances may be a few hundredths of an Å off its own minimum, or still the last one's. One k-point can split bonds that should be equal, by as much as 6% for a soft centre in a narrow gap, and so a splitting of that size doesn't show a real distortion. A guest's move off its site may be false too. Orbitals are Kohn–Sham ones at the supercell's one k-point, which misses the band edges, and count from that functional's own valence-band top with no correction for the cell's charge, so they aren't transition levels. The nearest atoms needn't all be bonded.", "host_band_edges_on_r²SCAN's_structure_with_the_mean_potentials_aligned": {"r²SCAN": {"valence_band_top_eV": 0.0, "conduction_band_bottom_eV": 3.27}, "HSE06": {"valence_band_top_eV": -0.44, "conduction_band_bottom_eV": 3.41}}, "host_static_permittivity_in_r²SCAN_principal_values": [45.6, 101.4, 156.6], "r²SCAN": {"moments_and_shares": "within VASP's atomic spheres", "by_charge": {"+3": {"nearest_atoms_Å": {"O": [2.01, 2.01, 2.04, 2.04]}, "largest_move_of_a_host_atom_Å": 0.72, "the_cell's_moment_μB": 0, "highest_filled_orbital": {"eV": -0.06, "percent_on_the_guest": 8}, "lowest_empty_orbital": {"eV": 0.82, "percent_on_the_guest": 39}}, "+1": {"nearest_atoms_Å": {"O": [2.17, 2.18, 2.52, 2.55]}, "largest_move_of_a_host_atom_Å": 0.44, "the_cell's_moment_μB": 0, "highest_filled_orbital": {"eV": 0.3, "percent_on_the_guest": 29}, "lowest_empty_orbital": {"eV": 3.5, "percent_on_the_guest": 21}}, "-1": {"nearest_atoms_Å": {"O": [2.44, 2.46, 2.53, 2.89], "Pb": [2.65, 2.78], "Zr": [2.83, 2.83, 3.02, 3.02]}, "largest_move_of_a_host_atom_Å": 0.62, "the_cell's_moment_μB": 0, "highest_filled_orbital": {"eV": 2.14, "percent_on_the_guest": 25}, "lowest_empty_orbital": {"eV": 3.57, "percent_on_the_guest": 11}}, "-3": {"is_settled": false, "nearest_atoms_Å": {"O": [2.38, 2.42, 2.42, 2.43], "Pb": [2.6]}, "largest_move_of_a_host_atom_Å": 1.6, "the_cell's_moment_μB": 0, "highest_filled_orbital": {"eV": 1.92, "percent_on_the_guest": 11}, "lowest_empty_orbital": {"eV": 3.76, "percent_on_the_guest": 1}}, "-5": {"is_settled": false, "nearest_atoms_Å": {"O": [2.37, 2.55, 2.58, 2.94], "Pb": [2.64, 2.81], "Zr": [2.83, 2.83]}, "largest_move_of_a_host_atom_Å": 1.05, "the_cell's_moment_μB": 0, "highest_filled_orbital": {"eV": 2.26, "percent_on_the_guest": 14}, "lowest_empty_orbital": {"eV": 3.48, "percent_on_the_guest": 4}}}}, "HSE06": {"moments_and_shares": "Hirshfeld's and Voronoi's, in our DFT code", "by_charge": {"+3": {"nearest_atoms_Å": {"O": [1.99, 1.99, 2.01, 2.02]}, "largest_move_of_a_host_atom_Å": 0.73, "the_cell's_moment_μB": 0, "highest_filled_orbital": {"eV": -0.08, "percent_on_the_guest": 7}, "lowest_empty_orbital": {"eV": 1.78, "percent_on_the_guest": 35}}, "+1": {"nearest_atoms_Å": {"O": [2.19, 2.19, 2.49, 2.51]}, "largest_move_of_a_host_atom_Å": 0.43, "the_cell's_moment_μB": 0, "highest_filled_orbital": {"eV": 0.22, "percent_on_the_guest": 19}, "lowest_empty_orbital": {"eV": 4.17, "percent_on_the_guest": 13}}, "-1": {"nearest_atoms_Å": {"O": [2.36, 2.45, 2.5, 2.9], "Pb": [2.67, 2.78], "Zr": [2.85, 2.85]}, "largest_move_of_a_host_atom_Å": 0.58, "the_cell's_moment_μB": 0, "highest_filled_orbital": {"eV": 2.47, "percent_on_the_guest": 23}, "lowest_empty_orbital": {"eV": 4.26, "percent_on_the_guest": 11}}, "-3": {"is_settled": false, "nearest_atoms_Å": {"O": [2.37, 2.41, 2.42, 2.43], "Pb": [2.59]}, "largest_move_of_a_host_atom_Å": 1.65, "the_cell's_moment_μB": 0, "highest_filled_orbital": {"eV": 2.13, "percent_on_the_guest": 13}, "lowest_empty_orbital": {"eV": 4.41, "percent_on_the_guest": 1}}, "-5": {"is_settled": false, "nearest_atoms_Å": {"O": [2.35, 2.55, 2.57], "Pb": [2.63, 2.84], "Zr": [2.84, 2.85]}, "largest_move_of_a_host_atom_Å": 1.11, "the_cell's_moment_μB": 0, "highest_filled_orbital": {"eV": 2.5, "percent_on_the_guest": 13}, "lowest_empty_orbital": {"eV": 4.15, "percent_on_the_guest": 3}}}}, "DD-RSH-CAM": {"moments_and_shares": "Hirshfeld's and Voronoi's, in our DFT code", "by_charge": {"+3": {"is_settled": false, "nearest_atoms_Å": {"O": [1.97, 1.98, 2.0, 2.0]}, "largest_move_of_a_host_atom_Å": 0.8, "the_cell's_moment_μB": 0, "highest_filled_orbital": {"eV": -0.12, "percent_on_the_guest": 7}, "lowest_empty_orbital": {"eV": 2.59, "percent_on_the_guest": 36}}, "+1": {"is_settled": false, "nearest_atoms_Å": {"O": [2.21, 2.21, 2.46, 2.47]}, "largest_move_of_a_host_atom_Å": 0.39, "the_cell's_moment_μB": 0, "highest_filled_orbital": {"eV": 0.15, "percent_on_the_guest": 16}, "lowest_empty_orbital": {"eV": 4.72, "percent_on_the_guest": 11}}, "-1": {"is_settled": false, "nearest_atoms_Å": {"O": [2.33, 2.47, 2.49, 2.77], "Pb": [2.7, 2.84], "Zr": [2.82, 2.82]}, "largest_move_of_a_host_atom_Å": 0.56, "the_cell's_moment_μB": 0, "highest_filled_orbital": {"eV": 2.74, "percent_on_the_guest": 22}, "lowest_empty_orbital": {"eV": 4.84, "percent_on_the_guest": 4}}, "-3": {"is_settled": false, "nearest_atoms_Å": {"O": [2.41, 2.41, 2.42, 2.46], "Pb": [2.58]}, "largest_move_of_a_host_atom_Å": 1.74, "the_cell's_moment_μB": 0, "highest_filled_orbital": {"eV": 2.19, "percent_on_the_guest": 15}, "lowest_empty_orbital": {"eV": 4.88, "percent_on_the_guest": 1}}, "-5": {"is_settled": false, "nearest_atoms_Å": {"O": [2.33, 2.56, 2.57], "Pb": [2.63, 2.85], "Zr": [2.84, 2.84]}, "largest_move_of_a_host_atom_Å": 1.24, "the_cell's_moment_μB": 0, "highest_filled_orbital": {"eV": 2.7, "percent_on_the_guest": 13}, "lowest_empty_orbital": {"eV": 4.72, "percent_on_the_guest": 2}}}}}, "structure": {"host": {"relaxed_in": "r²SCAN", "relaxed_by": "our DFT code", "cell": {"a": 5.916, "b": 11.826, "c": 8.22}, "sites": [["Pb", "4g", 0.2027, 0.1301, 0], ["Pb", "4h", 0.1936, 0.1242, 0.5], ["Zr", "8i", 0.2397, 0.3762, 0.2504], ["O", "4e", 0, 0, 0.2963], ["O", "4f", 0, 0.5, 0.2687], ["O", "4g", 0.1987, 0.9032, 0], ["O", "4h", 0.2235, 0.8446, 0.5], ["O", "8i", 0.0328, 0.2382, 0.2205]], "starting_structure": "a measured one from the Crystallography Open Database"}, "defect_in_r²SCAN": {"supercell_vectors_Å": [[-5.916, 0.0, 8.22], [5.916, 0.0, 8.22], [0.0, 11.826, 0.0]], "the_16_nearest_atoms_from_the_guest_by_charge_Å": {"+3": [["O", -1.42, 1.42, -0.15], ["O", -1.43, -1.39, 0.26], ["O", 1.44, 1.43, -0.21], ["O", 1.39, -1.49, 0.11], ["Pb", -0.23, -0.15, -2.72], ["Pb", -0.22, 0.06, 2.74], ["Zr", 2.98, -0.05, 0.02], ["Zr", -0.1, 3.09, 0.06], ["Zr", -0.05, -3.11, -0.01], ["Zr", -3.13, -0.04, 0.03], ["O", 0.1, 2.66, 2.09], ["O", -0.36, -2.77, -2.05], ["O", -2.78, -0.3, -2.05], ["O", -2.96, 0.27, 2.09], ["O", 3.04, 0.27, 2.06], ["O", 3.21, -0.35, -2.04]], "+1": [["O", -0.01, 0.03, -2.17], ["O", 0.02, 0.0, 2.18], ["O", -1.69, -1.88, 0.0], ["O", 1.7, 1.9, 0.0], ["Pb", 2.03, -1.83, 0.0], ["Pb", -2.02, 1.84, 0.0], ["Zr", -1.51, -1.5, -2.09], ["Zr", -1.5, -1.5, 2.1], ["Zr", 1.5, 1.52, 2.09], ["Zr", 1.5, 1.51, -2.1], ["O", -2.97, 0.02, 1.7], ["O", 2.97, 0.01, -1.7], ["O", -3.0, -0.01, -1.69], ["O", 3.01, 0.04, 1.71], ["O", -0.16, -3.05, -2.3], ["O", 0.17, 3.08, 2.3]], "-1": [["O", 1.51, 1.92, 0.01], ["O", -0.18, 0.31, -2.44], ["O", -0.12, 0.25, 2.52], ["Pb", 1.98, -1.77, 0.03], ["Pb", -2.05, 1.88, 0.02], ["Zr", -1.51, -1.35, -1.97], ["Zr", -1.49, -1.35, 1.99], ["O", -2.06, -2.03, 0.01], ["Zr", 1.43, 1.58, 2.13], ["Zr", 1.43, 1.59, -2.13], ["O", 2.87, 0.08, -1.72], ["O", 2.9, 0.1, 1.74], ["O", -3.04, 0.1, 1.7], ["O", -3.09, 0.06, -1.68], ["O", -0.2, -2.94, -2.25], ["O", -0.25, -2.99, 2.25]], "-3, not settled": [["O", -2.26, 0.73, 0.0], ["O", 1.1, -2.15, 0.0], ["O", -0.46, -0.56, 2.31], ["O", -0.45, -0.55, -2.32], ["Pb", 1.89, 1.79, 0.0], ["Zr", -2.08, 0.85, -2.09], ["Zr", -2.08, 0.85, 2.09], ["Zr", 0.88, -2.12, 2.09], ["Zr", 0.88, -2.12, -2.09], ["Pb", -2.41, -2.23, -0.02], ["O", -0.88, 2.6, 1.93], ["O", -0.89, 2.6, -1.93], ["O", 2.67, -0.9, 2.2], ["O", 2.68, -0.89, -2.22], ["O", 2.25, 2.19, -2.38], ["O", 2.26, 2.2, 2.37]], "-5, not settled": [["O", -1.15, 2.07, 0.0], ["O", 0.42, 0.55, -2.45], ["O", 0.41, 0.54, 2.48], ["Pb", -1.88, -1.86, 0.0], ["Pb", 2.16, 1.8, -0.01], ["Zr", 1.8, -0.98, 1.95], ["Zr", 1.81, -0.98, -1.95], ["O", 2.4, -1.69, 0.0], ["Zr", -1.03, 2.01, 2.12], ["Zr", -1.03, 2.01, -2.13], ["O", -2.72, 0.7, -1.99], ["O", -2.73, 0.71, 1.99], ["O", 0.57, -2.6, -2.35], ["O", 0.58, -2.6, 2.35], ["O", 3.38, 0.51, 1.61], ["O", 3.38, 0.5, -1.62]]}}}, "notes": {"on all the methods": ["The perfect crystal gains by a distortion that a defect or a carrier set off in another calculation, so it is probably unstable at 0 K. These numbers count from the undistorted form, and a state whose cell has taken up that distortion comes out too low.", "Charges from +3 to −5 were calculated, in a supercell of 80 atoms whose images lie 10.1 Å apart. There, at one mean-value k-point, away from Γ, VASP relaxed 222 defect structures with PBEsol, and then, with r²SCAN, the best at each charge that the defect held. A relaxation stops, often at its first step in the second functional, once it is predicted to gain under 4 meV more in the first or 8 meV in the second (16 after its first step), and that gain is counted. One that runs out of steps may have up to 50 meV left. The size correction (after Kumagai and Oba) uses a static permittivity of 46 to 157 by axis. Of the structures in PBEsol, 108 began from random places, at charges of +3, +2, +1, 0, −1, −2, −3, −4 and −5, and 16 of these came to no usable end. Where PBEsol left other forms near the best there, the lowest few were relaxed in r²SCAN too. Last, five in PBEsol began from the best structure of a nearby charge. That stage found no clearly lower state that is counted. Since the first supercell's size can decide between close structures, four more of them, at charges of +3, −1 and −3, were relaxed in r²SCAN in a larger one too. So was one that came of relaxing a winner's structure at a nearby charge in the first supercell, at a charge of −1. For the charge −3 such a structure lies 0.38 eV (10% of HSE06's gap) below the earlier choice there, and 0.06 eV below it in the first supercell. It takes that one's place in both cells. A structure that was replaced didn't go on to the hybrids, in which it could be the lower.", "Only its likeliest places and some random ones were calculated, so a lower one may have been missed.", "A guest that takes a host atom's site, and leaves that atom between the others, can count as this defect too, but the search often misses such forms. The values aren't compared with those of the two as separate defects, which may cost less.", "Every value leaves out spin–orbit coupling, which in r²SCAN narrows the host's gap by 0.29 eV (9%).", "The host was relaxed with its symmetry kept. On a coarser k-mesh that both codes took, VASP's gap with the supercell's PAW files differs from our DFT code's in HSE06 by +0.016 eV (+0.4%), and in DD-RSH-CAM by +0.048 eV (+1.1%). The conduction-band bottom is set by our DFT code's gap, so depths below it from VASP's cells would change by as much against VASP's own.", "DD-RSH-CAM's share of exact exchange comes from the electronic permittivity in r²SCAN, and wasn't made self-consistent. Fitted to the screening in the random-phase approximation on r²SCAN's bands, its inverse range is 1.36 Å⁻¹.", "The search can still miss a lower structure. In 91 settled defects of a random sample, twelve further random starting structures at each charge that they held lowered the least energy at some Fermi level by over 0.1 eV in 11, in r²SCAN's first supercell. The median of those falls was 0.4 eV (17% of the gap), and the largest 1.9 eV. Counting unstable charges too, 27 of 424 states fell by over 0.1 eV. This record's values include no such further random structures.", "To scale any error here, 0.1 eV is 2.6% of this crystal's gap in HSE06. The tests and other runs of ours that the methods' notes cite mostly used earlier builds of the programs."], "on r²SCAN": ["Aligned by the mean electrostatic potential, HSE06's valence-band top lies 0.45 eV below r²SCAN's, and its conduction-band bottom 0.14 eV above r²SCAN's, whose gap is 3.27 eV with the supercell's settings. Unless it is said below, a deep level stays put while those edges move, so its depth changes by that edge's shift.", "With r²SCAN, VASP also relaxed the states that are stable or nearly so in a larger supercell, of 160 atoms whose images lie 14.4 Å apart, and corrected them likewise. That changed their energies by −0.11 eV at +3, −0.01 eV at +2, −0.03 eV at +1, +0.02 eV at 0, +0.01 eV at −1, +0.35 eV at −2, +0.05 eV at −3, +0.28 eV at −4 and +0.31 eV at −5. The results include those changes, while the structures and the relaxation that follows a capture are the first cell's. Any other charge takes the change of the nearest one that was repeated, or of that one's earlier structure where the larger cell chose another. Counting from the valence-band top, and with the structures that the larger cell chose, the first cell alone gave (+3/+2) at 0.70 eV; (+2/+1) at 0.78 eV; (+1/−1) at 3.29 eV; (−1/−3) at 3.42 eV; (−3/−5) at 3.43 eV. Not all of that is settled. A still larger cell might move (−3/−5) by up to as much again, either way.", "The level (+3/+1) takes more than one electron at once, but there the charge +2 lies 0.01 eV higher, so near that a negative U isn't shown. The level (+1/−1) takes more than one electron at once (negative U), and there the charge 0 lies 0.30 eV higher.", "At a charge of +1, it has 4 O at 2.17 to 2.55 Å. At a charge of +3, it has 4 O at 2.01 to 2.04 Å, and 2 Pb atoms have moved 0.7 Å away from it. At a charge of −1, it has 4 O at 2.44 to 2.89 Å, 2 Pb at 2.65 to 2.78 Å and 2 Zr at 2.83 Å. At a charge of −3, it has 4 O at 2.38 to 2.43 Å and 1 Pb at 2.60 Å, and one Pb atom has moved 1.6 Å away from it. At a charge of −5, it has 3 O at 2.37 to 2.58 Å, 2 Pb at 2.64 to 2.81 Å and 2 Zr at 2.83 Å, and one Pb atom has moved 1.1 Å away from it.", "At a charge of −1 the defect can capture a hole from the valence-band top, which frees 3.01 eV. The atoms then move, by 3.3 amu^½ Å in mass-weighted distance, and give 0.76 eV to phonons, so the emission peaks at 2.25 eV. Of that relaxation, 0.28 eV is the correction for the cell's size, mostly for the ions' polarisation beyond it. The motion and its forces are only those within the cell. By the forces that set off that motion, the phonons' mean energy is 47 meV, and so the Huang–Rhys factor is 16. That makes the band 0.45 eV wide at half its height in the cold, and 0.53 eV at 300 K. The two states' parabolas cross 1.7 eV up, which is the classical barrier to capture without light. Any error in HSE06's gap passes into these energies. This capture is at the level (0/−1), 3.01 eV above the valence-band top and 0.84 eV below the conduction-band bottom. That isn't among the levels above, since the state at a charge of 0 misses being stable by 0.30 eV where it comes nearest. In that state, with one unpaired electron and 39% of the atoms' spin on one Ag and one Pb, it has 4 O at 2.36 to 2.71 Å and 2 Pb at 2.68 to 2.77 Å. Stiff modes rule the phonons' mean energy, so the Huang–Rhys factor is a lower bound. This isn't the light of a transition within Ag's own d or f shells, which wasn't calculated. The hole is taken from its band's edge, though by this method it first traps itself in this crystal, by perhaps 0.29 eV, which would lower the zero-phonon line by as much. In our tests of an earlier version of this method in GaN, emission peaks were 0.15 to 0.9 eV too low, or 4 to 26% of its gap.", "At a charge of −1, −3, −4 and −5 at least one starting structure didn't settle, or moved atoms too far out for this cell, and is left out. Where Ag has a partly filled d or f shell, its levels are less sure, since r²SCAN misplaces such a shell. At a charge of −5 the correction for the cell's size is −0.6 eV. It takes the charge as a point, and hasn't been tested here at so high a charge, so what rests on that state is less sure than usual. The search stops at a charge of −5, though the defect may have room for more electrons. So a level may be missing, and the formation energy too high where the Fermi level is high.", "A charge more negative than −1 would be unusual for this defect, and isn't counted. Its last electrons may be trapped on the host's atoms beside it. Whether a charge more negative than −1 is stable isn't known, since that turns on an energy that this method can't give.", "These numbers aren't settled, and are only for information. With the Fermi level at the valence-band top, the formation energy came out at 11.04 eV at a charge of −2, 13.88 eV at −3, 17.90 eV at −4 and 21.00 eV at −5. Counted from the valence-band top, the runs put the level (−1/−3) at 3.44 eV and the level (−3/−5) at 3.56 eV.", "With the Fermi level less than 0.39 eV above the valence-band top its energy is below zero, so it would form until it had pushed the Fermi level back.", "In such a compound of Pb, HSE06's gap may be too wide as well as too narrow, and the levels' depths err with it. The edges' error also passes into the formation energies of charged states, and of those with a shallow or localised carrier.", "The chemical potentials rest on energies at 0 K in r²SCAN, by our DFT code, of the elements, the host and any competing phases, each relaxed within its symmetry and searched for lower magnetic states in small cells. Those phases were picked from lists of known and predicted crystals by earlier calculations and learned potentials' estimates, so one may have been missed. Unmeasured cells that seem to be only the host with a little of the guest weren't counted.", "No charge more positive than +3 was calculated, though it may reach one, so a level may be missing, and the formation energy too high.", "Only the nearest neighbours are listed, so longer bonds may be left out."], "on HSE06": ["Our DFT code then relaxed the perfect cell and ten of the defect's structures in HSE06, on the same lattice. The perfect cell's atoms moved by up to 0.05 Å, which gained 0.08 eV, and the defect's structures were given the same moves beforehand. The valence-band top and the gap of 3.92 eV are HSE06's by our DFT code for the crystal's own cell, whose atoms were relaxed likewise, but on a k-mesh and with its symmetry kept. That widened the gap by 0.07 eV.", "The study in r²SCAN has these doubts. A charge more negative than −1 would be unusual for this defect, and isn't counted. Its last electrons may be trapped on the host's atoms beside it. Whether a charge more negative than −1 is stable isn't known, since that turns on an energy that this method can't give. The hybrid started only from its structures, so a level beside a charge of −3 isn't settled here either.", "At each structure's end our DFT code searched for a lower electronic state, with the net spin free. The atoms were held in that search, so it can miss a state that is lower only once they have moved. For the states that count it found none more than 0.03 eV lower.", "With r²SCAN, VASP also relaxed the states that are stable or nearly so in a larger supercell, of 160 atoms whose images lie 14.4 Å apart, and corrected them likewise. That changed their energies by −0.11 eV at +3, −0.01 eV at +2, −0.03 eV at +1, +0.02 eV at 0, +0.01 eV at −1, +0.35 eV at −2, +0.05 eV at −3, +0.28 eV at −4 and +0.31 eV at −5. HSE06 wasn't run in that cell, and its energies at those charges are given the same changes. A still larger cell might move a level by up to as much again, either way. Any other charge takes the change of the nearest one that was repeated, or of that one's earlier structure where the larger cell chose another.", "As the Fermi level rises through the gap, the defect's charge seems to go from +3 to +1, then −1, then −3, then −5. (+3/+1) lies 0.69 eV above the valence-band top and 3.23 eV below the conduction-band bottom. It takes more than one electron at once (negative U), and there the charge +2 lies 0.13 eV higher. (+1/−1) lies 3.40 eV above the valence-band top and 0.53 eV below the conduction-band bottom. It takes more than one electron at once (negative U), and there the charge 0 lies 0.30 eV higher. (−1/−3) isn't settled, and came out 3.42 eV above the valence-band top and 0.50 eV below the conduction-band bottom. It takes more than one electron at once (negative U), and there the charge −2 lies 0.47 eV higher. (−3/−5) isn't settled, and came out 3.60 eV above the valence-band top and 0.32 eV below the conduction-band bottom. It takes more than one electron at once (negative U), and there the charge −4 lies 0.32 eV higher.", "Counting from the valence-band top, the study from r²SCAN's energies, in HSE06's gap of 3.85 eV on r²SCAN's structure, has (+3/+1) at 0.78 eV; (+1/−1) at 3.31 eV; (−1/−3) at 3.44 eV; (−3/−5) at 3.56 eV. Not all of that study's levels are settled.", "At a charge of +1, it has 4 O at 2.19 to 2.51 Å. At a charge of +3, it has 4 O at 2.00 Å, and 2 Pb atoms have moved 0.7 Å away from it. At a charge of −1, it has 3 O at 2.36 to 2.50 Å, 2 Pb at 2.67 to 2.78 Å and 2 Zr at 2.85 Å. At a charge of −3, it has 4 O at 2.37 to 2.43 Å and 1 Pb at 2.59 Å, and one Pb atom has moved 1.7 Å away from it. At a charge of −5, it has 3 O at 2.35 to 2.57 Å, 2 Pb at 2.63 to 2.84 Å and 2 Zr at 2.84 Å, and one Pb atom has moved 1.1 Å away from it.", "The defect's own relaxation in HSE06 gained 0.05 eV at +3, 0.06 eV at +2, 0.04 eV at +1, 0.06 eV at 0, 0.09 eV at −1, 0.09 eV at −2, 0.09 eV at −3, 0.16 eV at −4 and 0.12 eV at −5.", "The following capture's numbers are only for information, and aren't settled, since one of its two states isn't counted as stable. At a charge of −3 the defect can capture a hole from the valence-band top, which frees 2.95 eV. The atoms then rearrange, by 36.6 amu^½ Å in mass-weighted distance, and give 1.19 eV to phonons, so the emission peaks at 1.76 eV. Of that relaxation, 0.24 eV is the correction for the cell's size, mostly for the ions' polarisation beyond it. The motion and its forces are only those within the cell. An atom moves by 1.5 Å or more, even to the nearest copy of the final structure. Any error in HSE06's gap passes into these energies. So this capture's relaxation probably includes a step from one well to another, which one pair of parabolas doesn't describe, and no phonon energy, Huang–Rhys factor, barrier or width is given. This capture is at the level (−2/−3), 2.95 eV above the valence-band top and 0.97 eV below the conduction-band bottom. That isn't among the levels above, since the state at a charge of −2 misses being stable by 0.47 eV where it comes nearest. In that state, with one unpaired electron and 49% of the atoms' spin on two Pb and one Ag, it has 3 O at 2.33 to 2.67 Å and 2 Pb at 2.62 to 2.66 Å, and 2 Pb atoms have moved 0.7 to 1.0 Å away from it.", "At a charge of −1, −3, −4 and −5 at least one starting structure didn't settle, or moved atoms too far out for this cell, and is left out. Where Ag has a partly filled d or f shell, its levels are less sure, since its starting structures and spins come from semilocal functionals, and a hybrid too can misplace such a shell. At a charge of −5 the correction for the cell's size is 0.5 eV. It takes the charge as a point, and hasn't been tested here at so high a charge, so what rests on that state is less sure than usual. The search stops at a charge of −5, though the defect may have room for more electrons. So a level may be missing where the Fermi level is high.", "In such a compound of Pb, HSE06's gap may be too wide as well as too narrow, and the levels' depths err with it.", "No charge more positive than +3 was calculated, though it may reach one, so a level may be missing, and the formation energy too high.", "Only the nearest neighbours are listed, so longer bonds may be left out."], "on DD-RSH-CAM": ["Our DFT code then relaxed the perfect cell and ten of the defect's structures in DD-RSH-CAM, on the same lattice. The perfect cell's atoms moved by up to 0.17 Å, which gained 0.35 eV, and the defect's structures were given the same moves beforehand. The valence-band top and the gap of 4.42 eV are DD-RSH-CAM's by our DFT code for the crystal's own cell, whose atoms were relaxed likewise, but on a k-mesh and with its symmetry kept. That widened the gap by 0.08 eV. DD-RSH-CAM's share of exact exchange falls from 100% at short range to 18% at long range, which is the inverse of the crystal's electronic permittivity, and is half way between at 0.4 Å. Where a band edge is made of d levels whose shell isn't full, DD-RSH-CAM's gap can be far too wide: by 1 to 3 eV in the monoxides from MnO to NiO (Liu et al., 2020, J. Phys.: Condens. Matter 32, 015502). In our tests it is 0.7 eV too wide in TiO₂, whose shell is empty, and in LiCoO₂, whose cobalt has no moment, it is 6.5 eV where HSE06 gives 4.2.", "At each structure's end our DFT code searched for a lower electronic state, with the net spin free. The atoms were held in that search, so it can miss a state that is lower only once they have moved. For the states that count it found none more than 0.03 eV lower.", "With r²SCAN, VASP also relaxed the states that are stable or nearly so in a larger supercell, of 160 atoms whose images lie 14.4 Å apart, and corrected them likewise. That changed their energies by −0.11 eV at +3, −0.01 eV at +2, −0.03 eV at +1, +0.02 eV at 0, +0.01 eV at −1, +0.35 eV at −2, +0.05 eV at −3, +0.28 eV at −4 and +0.31 eV at −5. DD-RSH-CAM wasn't run in that cell, and its energies at those charges are given the same changes. A still larger cell might move a level by up to as much again, either way. Any other charge takes the change of the nearest one that was repeated, or of that one's earlier structure where the larger cell chose another.", "Its levels in DD-RSH-CAM aren't settled, since the perfect crystal itself gains 0.68 eV in that hybrid, on r²SCAN's lattice, by the distortion that the defect sets off.", "Counting from the valence-band top, the study from r²SCAN's energies, in HSE06's gap of 3.9 eV, has (+3/+1) at 0.78 eV; (+1/−1) at 3.31 eV; (−1/−3) at 3.44 eV; (−3/−5) at 3.56 eV. That puts (+3/+1) 3.07 eV, (+1/−1) 0.55 eV, (−1/−3) 0.42 eV and (−3/−5) 0.29 eV below HSE06's conduction-band bottom. Not all of that study's levels are settled.", "These further numbers aren't settled. By DD-RSH-CAM's own states, at +3, +2, +1, 0, −1, −2, −3, −4 and −5, (+3/+1) lies 1.14 eV above the valence-band top, (+1/−1) lies 0.79 eV below the conduction-band bottom, (−1/−3) lies 0.72 eV below the conduction-band bottom and (−3/−5) lies 0.17 eV below the conduction-band bottom."]}, "run_times": ["HSE06 single point, with a search for lower states, in our DFT code (80 atoms): 17 s on one H100.", "HSE06 relaxation, with a search for lower states, in our DFT code (80 atoms): 17 s on one H200.", "HSE06 band edges of the host in our DFT code (40 atoms): 43 s on 16 vCPUs (AMD EPYC).", "HSE06 relaxation of the host's own cell in our DFT code (40 atoms): 519 s on 8 vCPUs (Intel Xeon).", "HSE06 band edges of the host in our DFT code (40 atoms): 272 s on 8 vCPUs (Intel Xeon).", "HSE06 relaxation, with a search for lower states, in our DFT code, 11 runs (81 atoms): 747 to 3,694 s each on 8 vCPUs (AMD EPYC, Intel Xeon).", "DD-RSH-CAM single point, with a search for lower states, in our DFT code (80 atoms): 790 s on 8 vCPUs (AMD EPYC).", "DD-RSH-CAM relaxation, with a search for lower states, in our DFT code, 12 runs (80 to 81 atoms): 965 to 10,418 s each on 8 vCPUs (AMD EPYC, Intel Xeon).", "DD-RSH-CAM band edges of the host in our DFT code (40 atoms): 105 s on 16 vCPUs (AMD EPYC).", "DD-RSH-CAM relaxation of the host's own cell in our DFT code (40 atoms): 431 s on 8 vCPUs (AMD EPYC).", "DD-RSH-CAM band edges of the host in our DFT code (40 atoms): 444 s on 8 vCPUs (Intel Xeon).", "HSE06 single point, with a search for lower states, in our DFT code (81 atoms): 1,672 s on 8 vCPUs (Intel Xeon).", "HSE06 single point of a reference in our DFT code (1 atoms): 16 s on 8 vCPUs (AMD EPYC).", "r²SCAN single point, with a search for lower states, in our DFT code, 6 runs (80 to 81 atoms): 80 to 427 s each on 8 vCPUs (AMD EPYC, Intel Xeon).", "r²SCAN single point of a reference in our DFT code (1 atoms): 4 s on 8 vCPUs (AMD EPYC).", "G₀W₀ of the host in our DFT code (40 atoms): 79 s on 16 vCPUs (AMD EPYC).", "G₀W₀ of a doped supercell in our DFT code, 4 runs (81 atoms): 232 to 812 s each on 16 vCPUs (Intel Xeon)."]}